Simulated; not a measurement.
{"formula": "CsTcF6", "space_group": "R-3m", "property": "refractive index and optical absorption", "method": {"name": "r²SCAN by independent particles, moved to HSE06's gap, without excitons, local fields, phonons or spin–orbit coupling", "program": "dft", "known_error": "We have no test on magnets, and in our tests on 54 other crystals with direct gaps over 1.2 eV, it missed the refractive index measured below the gap by 3% on average."}, "notes": ["The onsets share the error of HSE06's gap. In our one test on a magnet of a 4d or 5d metal HSE06's gap was about 2 eV wider than the measured one, and in 44 magnetic insulators of 3d metals it missed by 0.7 eV on average.", "Coordinates of k are in the reciprocal axes of the conventional cell.", "The remaining notes are on the crystal's structure and ground state.", "r²SCAN can choose the wrong magnetic order, or give one to a crystal that really has none."], "caution": "Some of these results are doubtful; see the notes after them.", "structure": {"cell": {"a": 8.014, "c": 7.992}, "sites": [["Cs", "3a", 0, 0, 0], ["Tc", "3b", 0, 0, 0.5], ["F", "18h", 0.11, 0.89, 0.6366]], "relaxed_in": "r²SCAN", "starting_structure": "a guess, made by putting other elements into another crystal's structure, and relaxing or resizing it with learned potentials"}, "values": {"refractive_index_at_long_wavelengths": 1.59, "electronic_permittivity": 2.53, "refractive_index_at_589_nm": 1.69, "refractive_index_at_589_nm_by_polarisation": {"across c": 1.69, "along c": 1.68}, "birefringence_at_long_wavelengths": 0.012, "birefringence_at_589_nm": 0.113, "abbe_number": null, "onset_of_direct_absorption_at_1_per_μm_eV": 2.04, "onset_above_band_gap_eV": 0.08, "onset_of_direct_absorption_at_10_per_μm_eV": 5.4, "direct_absorption_at_589_nm_per_μm": 3.0, "efficiency_of_an_ideal_solar_cell_0.5_μm_thick_by_direct_absorption_percent": 7.3}, "ground_state": {"method": "r²SCAN", "program": "dft", "energy_above_hull_meV_per_atom": 0, "magnetic_order": "ferromagnetic", "kind_of_order_is_decided_in_this_method": false}, "notes_on_the_results": {"notes": ["Every transition is moved up by 1.66 eV, which makes the least direct gap 1.96 eV, as in HSE06. That is also its band gap.", "The transition across r²SCAN's least direct gap, at the zone-boundary point k = (0.5, 0.5, 0), is forbidden or nearly so: its Kane energy 2|p|²/m is under 0.01 eV. No transition at that point up to 3.0 eV higher has a mean Kane energy of 1 eV.", "Some polarisation reaches 1 per μm at 2.02 eV, but from 2.31 to 4.92 eV none does, and only at 5.05 eV do they all. By axis, it is first reached at 2.04 eV across c and 2.06 eV along c. In between, the strongest absorption falls back to 0.00 per μm, at 2.46 eV.", "Up to 9 eV, the mean ε₂, smoothed by 0.1 eV, has 5 peaks, of which the lowest in energy and the most prominent are 0.35 at 2.2 eV, 2.6 at 5.6 eV, 2.9 at 6.5 eV and 4.2 at 7.3 eV.", "Light of 589 nm lies above the direct gap, so the index there is the real part of a complex one, which we haven't tested and which can change fast with the wavelength. The mean index doesn't rise from 656 nm to 486, where it is 1.64 and 1.59, so it has no Abbe number.", "Sunlight (AM1.5G) offers 15.4 mA/cm² above the band gap of 1.96 eV, of which a film 500 nm thick on a mirror, with no reflection at its front, absorbs 4.9. With only the radiative loss of a perfect absorber with that gap, a film's efficiency would be 7.3%. That is as uncertain as the absorption near the edge.", "The shift exceeds the gap that it corrects, so the strength of the absorption near the edge is uncertain. Where that absorption is strong, the index is uncertain too, even at long wavelengths. In a magnet one shift for all transitions is crude, and those within an ion's own shell, which colour many such crystals, are missing. Its magnetic order, with its orbitals, has less symmetry than the given structure, and so adds to any difference between polarisations. Domains, or warmth, would average that part out.", "The order of its spins splits polarisations that the given structure makes alike, so the spread of the onsets is unsure, and the birefringence may owe something to that order.", "A weaker band lies below the main absorption, and the onset at 1 per μm may be either's.", "The remaining notes are on the crystal's structure and ground state.", "The magnetic order is undecided, since the lowest states are too close to rank with confidence.", "A distortion to a lower symmetry shifts atoms by up to 0.03 Å, which is averaged out in the structure that is given.", "Without a U, the gap in r²SCAN of a compound with moments on an open d shell can be several times too narrow."]}, "run_times": {"this_property": ["HSE06 single point with band energies (8 atoms, 48 k-points, bands at 2 k-points, spin-polarised): 44 s on 16 vCPUs (Intel Xeon).", "r²SCAN single point with independent-particle optics (8 atoms, 288 k-points, 144-point k-mesh for the optics, 69 bands, k·p interpolation between the k-points, spin-polarised): 30 s on 16 vCPUs (Intel Xeon).", "r²SCAN single point with independent-particle optics (8 atoms, 288 k-points, 1 k-point for the optics, 16 empty bands, spin-polarised): 44 s on 16 vCPUs (Intel Xeon).", "Together these used 31 vCPU-minutes."]}}